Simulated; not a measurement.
{"formula": "Ag2GaAlTe4", "space_group": "I-4", "property": "point defect", "of": {"defect": "Ag on Ga's site"}, "method": {"name": "HSE06 supercell at one k-point, with the atoms held where r²SCAN+rVV10 left them after a search in PBEsol, and corrected for its size", "program": "VASP 6.6.1, with our DFT code for the band gap and the permittivities, and pydefect 0.10.1 for the correction", "known_error": "This sort of defect wasn't checked systematically, but donors' levels deeper than 0.1 eV were 0.3 eV from measured ones on average, and anion vacancies' 0.5 eV."}, "notes": ["Charges from +2 to −4 were calculated, in a supercell of 48 atoms whose images lie 11.7 Å apart. There, at one mean-value k-point, away from Γ, VASP relaxed 21 defect structures with PBEsol, and then, with r²SCAN+rVV10, the best at each charge that the defect held. A relaxation stops, often at its first step in the second functional, once it is predicted to gain under 4 meV more in the first or 8 meV in the second, and that gain is counted. One that runs out of steps may have up to 50 meV left. The size correction (after Kumagai and Oba) uses a static permittivity of 10.6 to 10.8 by axis.", "Where Ag has a partly filled d or f shell, its levels are less sure, since its structures and spins are r²SCAN's, and a hybrid too can misplace such a shell.", "Only the nearest neighbours are listed, so longer bonds may be left out.", "The remaining notes are on the crystal's structure and ground state.", "r²SCAN+rVV10 puts Cu's and Ag's filled d levels too high, so such a compound's gap is typically 0.6 to 1.1 eV too narrow, and can close.", "With spin–orbit coupling a gap in r²SCAN+rVV10 is usually too narrow, so it needn't be nearer the real one than the gap without."], "caution": "Some of these results are doubtful; see the notes after them.", "values": {"host_band_gap_eV": 1.64, "stable_charges": [0, -1, -2], "transition_levels": [{"charges": "0/-1", "above_valence_band_eV": null, "below_conduction_band_eV": null}, {"charges": "-1/-2", "above_valence_band_eV": 0.71, "below_conduction_band_eV": 0.93}]}, "structure": {"cell": {"a": 6.339, "c": 12.021}, "sites": [["Ag", "2a", 0, 0, 0], ["Ag", "2c", 0, 0.5, 0.25], ["Ga", "2b", 0, 0, 0.5], ["Al", "2d", 0, 0.5, 0.75], ["Te", "8g", 0.2305, 0.25, 0.6254]], "relaxed_in": "r²SCAN+rVV10", "starting_structure": "a calculated one from the Open Quantum Materials Database"}, "ground_state": {"method": "r²SCAN+rVV10", "program": "our DFT code", "energy_above_hull_meV_per_atom": 1, "magnetic_order": "none"}, "notes_on_the_results": {"notes": ["VASP then ran HSE06 on four of the defect's structures and on the perfect cell, with the atoms held. Those are the states that were stable in r²SCAN or might become so, and the hybrid hasn't tested any other charge. The valence-band top is the perfect cell's highest level, moved by r²SCAN's step from its k-point to the true top, and the gap of 1.6 eV is HSE06's by our DFT code. These values leave out spin–orbit coupling, which narrows the ground state's gap by 0.17 eV.", "A carrier is widely spread in the hybrid. In so small a cell its exchange with itself and the size correction then make its level too deep, so that isn't settled. In our tests such acceptors came out 0.15 to 0.35 eV deeper than measured.", "As the Fermi level rises through the gap, the defect's charge goes from 0 to −1, then −2. (0/−1) isn't settled, and came out 0.23 eV above the valence-band top and 1.41 eV below the conduction-band bottom. (−1/−2) lies 0.71 eV above the valence-band top and 0.93 eV below the conduction-band bottom. No positive state was found to be stable in the gap (though the crossing (+1/0) lies only 0.03 eV inside the valence band).", "Counting from the valence-band top, the study from r²SCAN+rVV10's energies, in the same gap, has (0/−1) not settled; (−1/−2) at 0.87 eV.", "At a charge of −2, it has 4 Te at 2.74 Å, where Ga had 4 Te at 2.63 Å. At a charge of −1, with one unpaired electron and 45% of the atoms' spin on two Te and one Ag, it has 4 Te at 2.73 Å, where Ga had 4 Te at 2.63 Å. At a charge of 0, it has 4 Te at 2.72 to 2.74 Å, where Ga had 4 Te at 2.63 Å.", "At a charge of 0 a carrier has a wide orbital, which in so small a cell gains up to 0.09 eV too much by exchange with itself, so it may be bound that much less."]}, "run_times": {"this_property": ["Our DFT code, r²SCAN single point, 2 runs (8 atoms): 11 s (36 k-points) and 14 s (144 k-points) on 4 vCPUs.", "Our DFT code, r²SCAN single point with band energies, 3 runs (8 atoms): from 9 s (75 k-points, bands at 4 k-points) to 19 s (36 k-points, bands at 62 k-points) on 4 vCPUs (AMD EPYC), summing to 39 s.", "Our DFT code, HSE06 single point with band energies (8 atoms, 75 k-points, bands at 4 k-points): 2.1 min on 16 vCPUs (AMD EPYC).", "Our DFT code, r²SCAN DFPT Γ-point phonons, permittivity and Born charges with their ground state (8 atoms, 5×5×5 k-mesh, 7×7×7 k-mesh for the density and further k-points of its own for the field's response): 86 s on 16 vCPUs (AMD EPYC).", "pydefect, finite-size charge corrections, 25 runs: 2 to 3 s each on 4 vCPUs, summing to 51 s.", "Its runs, timed or not, include those on the perfect crystal, and the semilocal search for the defect's structures."]}}